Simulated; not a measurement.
{"formula": "La3Co2Si2N3", "space_group": "I4/mmm", "property": "orbital make-up of the electronic states", "method": {"name": "r²SCAN, with Löwdin's projections of the states", "program": "our DFT code", "known_error": "In our tests on 61 crystals, our DFT code and VASP agreed within 0.05 eV on a centre and 1 point on a share nine times in ten, but another choice of orbitals often changes a share by 10 to 60% of itself, and typically moves a centre by 0.1 eV, or by 0.3 for an early metal's d and 0.7 for a metal's p."}, "notes": ["Our DFT code projects the states on free atoms' orbitals, made orthogonal by Löwdin's method, and our own script averages over energy, so counts and shares are approximate.", "A shell's centre is the mean energy of the middle 80% of its filled states, over all its element's atoms, and its marks are the means around their 10% and 90% points. Its count includes its share of the bonds, so a formally empty shell has one too.", "What a shell has below the lowest energy that is counted, as in the 2s bands of N, O and F, is left out, so its count can be short.", "Energies are from the Fermi level, and states are counted down to −12 eV. A shell may have gaps between its marks, so its centre is a mean and needn't be a level. Weight in a distant band can pull a mark far out, and the centre too.", "Densities of states are of both spins, and are converged to about 5%, except beside narrow peaks and in dips. Those at the Fermi level are averaged over about 0.1 eV, so beside a steep edge they take in its tail.", "The rest of the states lies in shells that aren't named, such as most elements' outer s, or in no orbital, as between the atoms. Most metals' empty p shells aren't projected on, so their neighbours' counts and shares take in part of that weight.", "The d shell of La is wide enough to take in part of the neighbours' states, so its weight in the filled states and at the Fermi level can be too high.", "The f shell of La is empty in the free atom, so its count is mixed in from other states, and its weight in the filled states and at the Fermi level depends much on the projection."], "values": {"filled_shells": {"La 5d": {"electrons_per_atom": 1.6, "centre_eV": -2.78, "lower_mark_eV": -5.6, "upper_mark_eV": -0.9}, "La 4f": {"electrons_per_atom": 0.2, "centre_eV": -2.23, "lower_mark_eV": -4.7, "upper_mark_eV": -0.6}, "Co 3d": {"electrons_per_atom": 8.0, "centre_eV": -1.85, "lower_mark_eV": -3.6, "upper_mark_eV": -0.7}, "Si 3p": {"electrons_per_atom": 2.4, "centre_eV": -3.71, "lower_mark_eV": -6.0, "upper_mark_eV": -1.3}, "N 2p": {"electrons_per_atom": 4.0, "centre_eV": -2.93, "lower_mark_eV": -4.9, "upper_mark_eV": -1.5}}, "states_at_the_fermi_level_per_eV_per_atom": 0.35, "mean_states_per_eV_per_atom_in_ranges_from_the_fermi_level": {"−1.5 to 0 eV": 0.6, "−0.3 to 0 eV": 0.46, "0 to 0.3 eV": 0.25, "0 to 1.5 eV": 0.34}, "shares_at_the_fermi_level_percent": {"Co 3d": 43, "La 5d": 23, "Si 3p": 9, "N 2p": 9, "La 4f": 4, "the rest": 12}, "states_at_the_fermi_level_per_eV_per_atom_of_its_element": {"La 5d": 0.26, "La 4f": 0.045, "Co 3d": 0.75, "Si 3p": 0.16, "N 2p": 0.11}}, "structure": {"cell": {"a": 3.81, "c": 21.779}, "sites": [["La", "2a", 0, 0, 0], ["La", "4e", 0, 0, 0.3787], ["Co", "4d", 0, 0.5, 0.25], ["Si", "4e", 0, 0, 0.1959], ["N", "2b", 0, 0, 0.5], ["N", "4e", 0, 0, 0.1145]], "relaxed_in": "r²SCAN", "starting_structure": "a calculated one, made by putting other elements into a structure from the Materials Project or the Crystallography Open Database and relaxing it with the learned potential PET-OMat"}, "ground_state": {"method": "r²SCAN", "program": "our DFT code", "energy_above_hull_meV_per_atom": 0, "magnetic_order": "none"}, "notes_on_the_results": {"notes": ["Within 1.5 eV of the Fermi level the density of states, per eV and atom and averaged over about 0.1 eV, is highest (1.20) at the lower end of that range. Within 1.5 eV of the Fermi level it is lowest (0.21) at −0.55 eV."]}, "run_times": {"this_property": ["Our DFT code, r²SCAN single point with density of states (10 atoms, 10×10×10 k-mesh, 18×18×18 k-mesh for the density of states): 34 s on 16 vCPUs (AMD EPYC)."]}}